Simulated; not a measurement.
{"formula": "Co2B2O5", "space_group": "P-1", "property": "lattice thermal conductivity", "of": {"temperature_K": 600}, "method": {"name": "the phonons' Boltzmann equation with three-phonon, four-phonon and isotope scattering but none by spins, and wave-like tunnelling between branches, on forces from r²SCAN+U", "program": "The DFT code, phono3py 4.13 and FourPhonon 1.3, with our own scripts for the force constants", "known_error": "In our test of r²SCAN near 300 K on 7 crystals with such strongly damped phonons, it was typically a factor of 1.4 from the measured value, and mostly too low. None of those was a metal or a magnet, or held hydrogen."}, "notes": ["The conductivity is a mean over directions, for the perfect lattice as it is at 0 K, whether or not that survives to this temperature.", "The force constants were fitted to the forces in 70 randomly displaced supercells, with Born charges found by perturbation theory with PBEsol+U, on the crystal as relaxed in that, with a U of 3.32 eV on Co.", "The forces are those of the antiferromagnetic state that was calculated, at 0 K. Heat that the spins carry is left out, and so is their scattering of phonons. That scattering would lower the lattice's part, above all where the spins are disordered. In our test at 300 K, MnF₂, MnO and MnTe, and NiO and Fe₂O₃ with a U, came out at 0.7 to 1.4 times their measured conductivities, but Cr₂O₃ at 3.4 times.", "The strongest bonds set the cubic forces' share, which says little of a loosely held atom.", "The carriers' medians are weighted by the heat that each mode carries, and that of the free path needn't be the product of the other two. These medians follow whichever modes still carry the heat, so more scattering can raise them.", "Branches are counted from the lowest at each wavevector.", "The phonons' mesh has 385 wavevectors, and a listed mode's share of the heat is that of all its equivalent wavevectors together. The modes nearest Γ also stand for the longer waves that the mesh misses, so their shares, and those of the lowest frequencies, depend on the mesh. The four-phonon rates are sampled at random, so the lifetime and share of a mode that is scattered mostly that way can be far off.", "Tunnelling between branches is in the conductivity, and is left out of the shares of the heat and of the medians.", "An element's sites are numbered in the order in which the structure lists them.", "The heat capacity and the diffusivity too are the vibrations' alone.", "Wavevectors q are in the reciprocal axes of the conventional cell.", "The remaining notes are on the crystal's structure and ground state.", "In our tests on oxides, the gap in r²SCAN with a U missed measured ones by 0.5 eV on average, and was about as often too wide as too narrow.", "r²SCAN+U can choose the wrong magnetic order, or give one to a crystal that really has none."], "caution": "Some of these results are doubtful; see the notes after them.", "values": {"conductivity_W_per_m_K": 3.0, "conductivity_by_axis_W_per_m_K": {"a": 3.2, "b": 2.9, "c": 3.0}, "principal_conductivities_W_per_m_K": [2.3, 3.1, 3.8], "isotopically_pure_conductivity_W_per_m_K": 3.1, "conductivity_in_100_nm_grains_W_per_m_K": 2.6, "conductivity_by_axis_within_one_100_nm_grain_W_per_m_K": {"a": 2.8, "b": 2.4, "c": 2.4}, "frequency_below_which_heat_is_carried_in_100_nm_grains_cm-1": {"50%": 80, "90%": 264}, "percent_of_heat_by_the_lowest_three_branches_in_100_nm_grains": 66, "lattice_thermal_diffusivity_mm2_per_s": 0.84, "isochoric_heat_capacity_MJ_per_m3_K": 3.59, "heat_carriers": {"median_free_path_nm": 14, "median_speed_km_per_s": 3.4, "median_lifetime_ps": 3.2, "percent_of_heat_capacity_that_carries_half_the_heat": 0.52}, "frequency_below_which_heat_is_carried_cm-1": {"50%": 70, "90%": 215}, "percent_of_heat_by_frequency_cm-1": {"0 to 50": 29, "50 to 100": 39, "100 to 150": 15, "150 to 200": 5, "200 to 250": 3, "250 to 300": 1, "300 to 350": 1, "350 to 400": 1, "over 400": 5}, "percent_of_heat_by_branch": {"1": 25, "2": 27, "3": 20, "4": 5, "5": 3, "6": 2, "7 to 54": 18}, "modes_that_carry_the_most_heat": [{"branch": 3, "at": "q = (0, 0, 1/5)", "equivalent_wavevectors": 2, "frequency_cm-1": 58, "speed_km_per_s": 7.6, "lifetime_ps": 10.0, "percent_of_heat": 4.6}, {"branch": 1, "at": "q = (1/11, 0, 0)", "equivalent_wavevectors": 2, "frequency_cm-1": 30, "speed_km_per_s": 4.0, "lifetime_ps": 17, "percent_of_heat": 3.1}, {"branch": 3, "at": "q = (1/11, 0, 0)", "equivalent_wavevectors": 2, "frequency_cm-1": 61, "speed_km_per_s": 6.3, "lifetime_ps": 6.7, "percent_of_heat": 3.1}, {"branch": 2, "at": "q = (0, 0, 1/5)", "equivalent_wavevectors": 2, "frequency_cm-1": 30, "speed_km_per_s": 4.1, "lifetime_ps": 20, "percent_of_heat": 2.6}, {"branch": 2, "at": "q = (1/11, 0, −1/5)", "equivalent_wavevectors": 2, "frequency_cm-1": 39, "speed_km_per_s": 3.4, "lifetime_ps": 25, "percent_of_heat": 2.5}, {"branch": 2, "at": "q = (0, 1/7, 0)", "equivalent_wavevectors": 2, "frequency_cm-1": 34, "speed_km_per_s": 4.5, "lifetime_ps": 14, "percent_of_heat": 2.4}, {"branch": 3, "at": "q = (0, 1/7, 0)", "equivalent_wavevectors": 2, "frequency_cm-1": 64, "speed_km_per_s": 7.8, "lifetime_ps": 4.4, "percent_of_heat": 2.3}, {"branch": 1, "at": "q = (1/11, 0, −1/5)", "equivalent_wavevectors": 2, "frequency_cm-1": 35, "speed_km_per_s": 3.8, "lifetime_ps": 18, "percent_of_heat": 2.3}], "heat_capacity_weighted_anharmonic_linewidth_percent_of_frequency": 5.2, "cubic_forces_at_classical_thermal_displacements_percent_of_harmonic": 19, "four_phonon_percent_of_heat_carrying_phonons_scattering": 17, "tunnelling_percent_of_conductivity": 22}, "structure": {"cell": {"a": 3.173, "b": 6.168, "c": 9.256, "alpha": 104.41, "beta": 90.57, "gamma": 92.02}, "sites": [["Co", "2i", 0.2284, 0.2175, 0.3593], ["Co", "2i", 0.2633, 0.6278, 0.8996], ["B", "2i", 0.1652, 0.1176, 0.8296], ["B", "2i", 0.1994, 0.6823, 0.354], ["O", "2i", 0.0617, 0.8618, 0.2992], ["O", "2i", 0.2416, 0.4783, 0.2558], ["O", "2i", 0.238, 0.3011, 0.945], ["O", "2i", 0.271, 0.7209, 0.5017], ["O", "2i", 0.2834, 0.9057, 0.8173]], "relaxed_in": "r²SCAN+U (U = 2.3 eV on Co)", "starting_structure": "a measured one from the Crystallography Open Database"}, "ground_state": {"method": "r²SCAN+U", "program": "dft", "energy_above_hull_meV_per_atom": 24, "magnetic_order": "antiferromagnetic"}, "notes_on_the_results": {"notes": ["Those differ slightly, which adds to the error of any difference between the runs, and can by itself fail a check.", "The direction of the lowest principal value lies 48° from b.", "The conductivity would be 18% higher without four-phonon scattering, and unchanged in the relaxation-time approximation.", "Our own correction for the longest sound waves, which phono3py's mesh samples poorly, gives 14% of the conductivity.", "The grains' walls are taken to scatter every phonon. The conductivity in grains includes 0.66 W/(m K) of tunnelling, which was calculated again with the walls' scattering added to the modes' widths. The values by axis within one grain include tunnelling.", "Tunnelling isn't calculated again for the mean values without four-phonon scattering and with one isotope of each element, but is held at 0.66 W/(m K).", "By the fitted force constants, the lowest optical mode at Γ is 93 cm⁻¹, moving the atoms mostly along a, with 64% of its kinetic energy on Co (53% on Co1 and 11% on Co2) and 33% on O (10% on O4); and the lowest mode of the waves that double the cell, at q = (0, 0, 1/2), is 47 cm⁻¹, with 57% of its kinetic energy on Co (37% on Co2 and 20% on Co1) and 36% on O. A mode can be low because its atoms are heavy, so these shares needn't show which atom is held most loosely.", "At 600 K its phonons are strongly damped. Heat then also shifts their frequencies, which is left out, and can change the value by a third or more.", "A separate calculation of its harmonic spectrum, by frozen waves, found no imaginary mode at its own wavevectors."]}, "run_times": {"this_property": ["Drawing of randomly displaced supercells: 4 s on 4 vCPUs (AMD EPYC).", "r²SCAN+U single point, 73 runs (spin-polarised): from 40 s (108 atoms, 4 k-points) to 25 min (180 atoms, 2×2×2 k-mesh) on 16 vCPUs, summing to 3.3 h.", "r²SCAN+U single point, with its SCF unconverged (180 atoms, 4 k-points, spin-polarised): 56 min on 16 vCPUs (AMD EPYC).", "r²SCAN+U single point (180 atoms, 4 k-points, spin-polarised): 84 min on 32 vCPUs (Intel Xeon).", "PBEsol+U single point, 3 runs (36 atoms, spin-polarised): from 9 s (32 k-points) to 25 s (120 k-points) on 16 vCPUs (AMD EPYC), summing to 47 s.", "PBEsol+U search for the lowest filling of the orbitals (36 atoms, 12 k-points, spin-polarised, light settings): 3.3 min on 4 vCPUs (AMD EPYC).", "PBEsol+U relaxation (36 atoms, 32 k-points, spin-polarised, 6 steps): 21 s on 16 vCPUs (AMD EPYC).", "PBEsol+U single point with band energies, 2 runs (36 atoms, 120 k-points, spin-polarised): 41 s (bands at 44 k-points) and 59 s (bands at 130 k-points) on 16 vCPUs (AMD EPYC).", "PBEsol+U DFPT permittivity and Born charges with their ground state (36 atoms, 60 k-points, further k-points of its own for the field's response, spin-polarised): 6.3 min on 16 vCPUs (AMD EPYC).", "phono3py and FourPhonon, phonon Boltzmann transport with three-phonon scattering and randomly sampled four-phonon processes, after a fit of force constants to given forces (18 atoms, 385 three-phonon q-points): 12 min on 16 vCPUs (Intel Xeon).", "Together these used 118 vCPU-hours."]}}